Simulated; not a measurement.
{"material": "amorphous SiO₂/largely crystalline HfO₂ with an oxide layer of Pm, at 3.6×10¹⁴ cations/cm²", "family": "thinner and thicker dipole layers between amorphous silica and largely crystalline hafnia", "design": {"dopant": "Pm", "codopant": null, "share": 50, "cations": 4}, "added_cations_1e14_per_cm2": {"Pm": 3.63}, "method": "Learned potentials made this structure. NEP89 quenched the two films, and PET-MAD relaxed them, and then, with every mass set to 25 u, melted the middle of the stack at 5000 K, held it at 3200 K for 4.5 ps, cooled it to 1400 K in 9 ps and then to 100 K, and relaxed it. r²SCAN in our DFT code at 500 eV (PAW, Γ point, dipole correction) then relaxed it for up to 12 steps, towards 0.12 eV/Å. Atoms tagged 0 stayed where the potentials put them, and those tagged 2 moved as one body. The undoped stacks' and crystalline oxides' values were calculated beforehand in our DFT code, with the same PAW files. A threshold shift is the vacuum step of a blank, which is the same stack with a layer of HfO₂, less this stack's. The learned potential is poor for open 4f shells, so it melted La in place of Pm, and only the DFT relaxation tells the two apart. There Pm is trivalent, with its 4f electrons held in the core, so their levels are left out of the gap. The blank's layer has as many cations as this one. What HSE06 adds to the blank is taken from a blank with eight. No cell was tested for whether bonds still join the silica to the hafnia.", "check_against_measurements": "At this dose the method failed its check. With La, Al and Y, mean shifts from the blank were 0.165 V off, where predicting no shift gives 0.166, though the three came out in the measured order. From the stack with no layer, which wasn't the check's zero, they were 0.05 V off. The measured values were interpolated or scaled from other doses, and the other elements and quantities are unchecked at this one. No measured shift was compared for Pm.", "limits": "There is no silicon channel, gate metal or fixed charge, and the layer was put at the interface by hand. The potentials have no explicit long-range electrostatics. PET-MAD's energies favour large dipoles more than r²SCAN's do, so it probably exaggerates differences between layers. The slab's free faces can set its gap. The melt's height is fixed by an assumed volume for each oxide, which the added thickness mostly repeats.", "note": "This is one small glass. Its step scatters from glass to glass by 0.6 to 1.2 V, depending on the layer, so only the mean of many is a prediction. A state's shares are as our DFT code divides it among the atoms, and another division would give other shares.", "caution": "Some of these results are doubtful; see the notes after them.", "zero_of_the_shifts": "The blank only adds HfO₂ to HfO₂, which should shift nothing, yet its vacuum step lies 0.21 ± 0.05 V from that of the stack with no layer, for an unknown cause. So the zero of these shifts is unsure by about that much, and those from the blank were mostly more negative than the measured ones.", "threshold_shift_of_all_cells_V": {"mean": -0.421, "standard_error": 0.082, "cells": 128, "mean_from_the_stack_with_no_layer": -0.207}, "r2SCAN": {"vacuum_step_hafnia_less_silica_eV": -2.083, "slab_gap_eV": 3.366, "highest_filled_state_shares": {"Si": 0.03, "O": 0.96, "Hf": 0.0, "Pm": 0.01}, "lowest_empty_state_shares": {"Si": 0.0, "O": 0.4, "Hf": 0.6, "Pm": 0.0}, "threshold_shift_V": 0.903, "largest_force_left_eV_per_angstrom": 0.075, "dopants": {"Pm": {"effective_coordination_number": 4.6, "oxygen_bond_angstrom": 2.34, "share_of_its_oxygens_on_Si": 0.4, "share_of_its_oxygens_on_Hf": 0.6}}, "Si_O_Si_bridges": 44, "oxygens_on_one_Si": 8, "O_O_bonds": 0}, "structure_from_the_learned_potentials": {"cell_angstrom": [10.5, 10.5, 28.0], "elements": "Si O O O O O O O O O Si Si O Si O O O O O Si O O Si Si Si O O Si O O O O O Si Si Si Si O O O Si O Si O O Si O Si O O O O O O O Si Si O O Si O Si Si O O Si O O O O O Si Hf Hf O Hf Hf O O O Hf O Hf O O O O O O O O O O O Hf Hf O O O O O O O O O O O Hf O O O Hf O Hf Hf O Hf O O Hf O Hf Hf O O Hf O O Hf O O Hf Hf O Hf O O O Hf O Hf O O Hf O Pm Pm O O O O O Pm Pm", "tags": "0100100000001111101000011001101000111101010101101010101100100110000111101112121222122222222111221122211212211212121112121222111221112121111212211111111111", "positions_angstrom": [[1.001, 0.464, 6.279], [0.86, 9.103, 9.932], [0.733, 9.462, 5.653], [10.414, 1.648, 5.938], [2.156, 8.035, 13.916], [9.079, 9.995, 8.616], [3.467, 5.588, 7.491], [7.79, 6.24, 5.291], [2.524, 7.428, 5.666], [0.857, 7.606, 7.604], [3.625, 1.691, 6.743], [9.263, 5.832, 5.874], [9.205, 1.808, 12.519], [4.998, 10.354, 12.13], [5.273, 6.514, 16.888], [5.104, 1.304, 16.877], [6.891, 6.538, 11.731], [1.061, 4.887, 7.841], [7.099, 1.68, 18.535], [0.24, 6.236, 8.234], [2.949, 3.075, 7.23], [9.174, 3.035, 7.971], [0.988, 7.881, 6.002], [6.826, 5.003, 11.181], [2.802, 1.652, 12.911], [4.939, 6.402, 5.343], [7.831, 2.153, 5.913], [2.337, 3.765, 15.068], [10.43, 6.247, 9.807], [4.55, 7.909, 7.423], [4.987, 2.298, 9.777], [6.599, 3.22, 7.971], [0.977, 0.293, 7.885], [2.572, 4.368, 8.104], [8.797, 3.014, 11.521], [0.119, 10.287, 9.185], [0.208, 5.435, 11.235], [7.425, 8.967, 10.479], [10.41, 6.859, 5.281], [5.478, 8.74, 12.209], [3.802, 6.824, 6.458], [8.064, 2.387, 10.218], [9.294, 2.764, 6.347], [7.62, 4.808, 9.756], [5.089, 1.95, 6.075], [6.308, 7.918, 11.053], [3.038, 4.066, 9.625], [7.906, 3.385, 8.948], [10.113, 3.897, 11.167], [3.947, 0.714, 7.976], [1.26, 1.404, 12.619], [9.305, 6.053, 7.498], [10.467, 0.953, 10.357], [6.349, 5.993, 7.453], [1.752, 5.726, 11.497], [4.165, 3.418, 10.595], [7.565, 9.588, 8.947], [6.233, 4.165, 5.516], [10.1, 9.816, 12.535], [6.339, 5.727, 5.846], [6.504, 0.295, 8.721], [5.017, 0.783, 9.21], [10.414, 0.788, 11.974], [2.498, 0.951, 5.831], [7.126, 8.416, 7.928], [6.422, 2.822, 6.384], [9.533, 4.225, 5.622], [7.694, 4.034, 12.245], [5.533, 7.327, 9.745], [3.476, 2.711, 11.879], [4.657, 10.387, 10.51], [5.906, 7.376, 8.158], [1.96, 2.855, 18.584], [8.827, 3.134, 18.505], [7.382, 0.689, 15.442], [8.834, 6.968, 22.29], [6.872, 5.169, 17.025], [1.83, 8.222, 20.706], [7.281, 6.865, 18.283], [1.833, 0.247, 20.9], [3.583, 9.634, 21.189], [5.332, 8.222, 20.708], [1.845, 7.787, 18.608], [0.086, 5.818, 22.713], [3.583, 3.011, 22.661], [8.833, 5.495, 20.904], [0.083, 8.258, 22.662], [5.331, 2.971, 20.704], [7.079, 3.01, 22.66], [7.082, 8.26, 22.665], [3.584, 0.571, 22.714], [8.669, 9.355, 17.041], [3.594, 9.328, 19.096], [0.065, 9.528, 19.034], [3.583, 4.383, 21.189], [0.083, 9.632, 21.192], [3.655, 1.567, 18.975], [9.503, 1.612, 17.462], [0.084, 3.009, 22.658], [7.082, 0.57, 22.719], [1.833, 2.972, 20.704], [6.96, 4.176, 18.982], [0.186, 3.768, 19.062], [3.584, 5.82, 22.716], [3.549, 4.152, 18.952], [8.832, 8.222, 20.708], [5.335, 0.246, 20.9], [3.549, 0.098, 17.581], [5.289, 4.488, 11.115], [5.332, 5.497, 20.901], [3.521, 0.181, 12.816], [7.082, 9.633, 21.194], [3.515, 4.867, 15.065], [1.834, 6.967, 22.288], [5.331, 2.699, 18.589], [0.888, 4.071, 14.49], [6.933, 0.101, 17.304], [8.832, 0.246, 20.905], [6.002, 0.856, 12.864], [5.334, 1.718, 22.288], [8.793, 4.505, 17.089], [8.833, 1.718, 22.289], [5.332, 6.968, 22.29], [7.081, 5.821, 22.714], [7.036, 9.34, 19.078], [8.854, 8.055, 18.634], [1.978, 6.605, 16.772], [0.084, 0.57, 22.715], [1.834, 1.719, 22.287], [9.903, 6.26, 12.382], [1.965, 9.16, 17.07], [5.387, 7.872, 18.518], [7.081, 4.383, 21.189], [7.103, 4.489, 15.111], [0.084, 4.383, 21.188], [0.174, 9.882, 15.35], [3.604, 6.798, 18.76], [3.019, 2.345, 14.401], [0.079, 0.015, 17.252], [1.836, 5.497, 20.897], [1.141, 7.97, 15.466], [3.579, 8.261, 22.659], [8.832, 2.972, 20.705], [3.592, 5.383, 17.085], [9.775, 7.347, 15.028], [9.39, 5.127, 14.418], [1.413, 8.003, 11.801], [2.238, 3.647, 16.743], [0.004, 6.998, 18.535], [1.738, 1.158, 17.469], [5.277, 9.326, 17.123], [5.282, 3.89, 16.975], [8.698, 9.458, 14.352], [5.94, 2.454, 14.738]]}, "structure_after_r2SCAN": {"cell_angstrom": [10.5, 10.5, 28.0], "elements": "Si O O O O O O O O O Si Si O Si O O O O O Si O O Si Si Si O O Si O O O O O Si Si Si Si O O O Si O Si O O Si O Si O O O O O O O Si Si O O Si O Si Si O O Si O O O O O Si Hf Hf O Hf Hf O O O Hf O Hf O O O O O O O O O O O Hf Hf O O O O O O O O O O O Hf O O O Hf O Hf Hf O Hf O O Hf O Hf Hf O O Hf O O Hf O O Hf Hf O Hf O O O Hf O Hf O O Hf O Pm Pm O O O O O Pm Pm", "tags": "0100100000001111101000011001101000111101010101101010101100100110000111101112121222122222222111221122211212211212121112121222111221112121111212211111111111", "positions_angstrom": [[1.001, 0.464, 6.279], [0.877, 9.07, 9.893], [0.733, 9.462, 5.653], [10.414, 1.648, 5.938], [2.193, 7.947, 13.668], [9.079, 9.995, 8.616], [3.467, 5.588, 7.491], [7.79, 6.24, 5.291], [2.524, 7.428, 5.666], [0.857, 7.606, 7.604], [3.625, 1.691, 6.743], [9.263, 5.832, 5.874], [9.237, 1.754, 12.487], [5.025, 10.334, 12.077], [5.474, 6.382, 16.655], [5.296, 1.168, 16.652], [6.912, 6.508, 11.734], [1.061, 4.887, 7.841], [7.279, 1.551, 18.3], [0.24, 6.236, 8.234], [2.949, 3.075, 7.23], [9.174, 3.035, 7.971], [0.988, 7.881, 6.002], [6.851, 4.964, 11.198], [2.83, 1.565, 12.851], [4.939, 6.402, 5.343], [7.831, 2.153, 5.913], [2.438, 3.706, 14.898], [10.42, 6.236, 9.808], [4.55, 7.909, 7.423], [5.013, 2.289, 9.764], [6.599, 3.22, 7.971], [0.977, 0.293, 7.885], [2.572, 4.368, 8.104], [8.814, 2.936, 11.471], [0.126, 10.256, 9.168], [0.219, 5.309, 11.174], [7.464, 8.936, 10.467], [10.41, 6.859, 5.281], [5.562, 8.756, 12.206], [3.802, 6.824, 6.458], [8.041, 2.34, 10.185], [9.294, 2.764, 6.347], [7.628, 4.795, 9.762], [5.089, 1.95, 6.075], [6.346, 7.892, 11.05], [3.077, 4.081, 9.612], [7.906, 3.385, 8.948], [10.138, 3.786, 11.063], [3.947, 0.714, 7.976], [1.278, 1.27, 12.634], [9.305, 6.053, 7.498], [10.488, 0.913, 10.346], [6.349, 5.993, 7.453], [1.746, 5.637, 11.433], [4.179, 3.398, 10.58], [7.565, 9.588, 8.947], [6.233, 4.165, 5.516], [10.063, 9.721, 12.454], [6.339, 5.727, 5.846], [6.504, 0.295, 8.721], [5.02, 0.779, 9.198], [10.427, 0.712, 11.951], [2.498, 0.951, 5.831], [7.126, 8.416, 7.928], [6.422, 2.822, 6.384], [9.533, 4.225, 5.622], [7.757, 3.982, 12.219], [5.548, 7.316, 9.751], [3.42, 2.637, 11.792], [4.65, 10.358, 10.478], [5.906, 7.376, 8.158], [2.146, 2.719, 18.365], [9.022, 3.002, 18.271], [7.534, 0.478, 15.216], [9.025, 6.791, 22.063], [7.039, 5.015, 16.81], [2.021, 8.045, 20.478], [7.484, 6.723, 18.05], [2.024, 0.071, 20.673], [3.774, 9.458, 20.962], [5.524, 8.046, 20.48], [2.053, 7.662, 18.374], [0.277, 5.641, 22.486], [3.774, 2.834, 22.433], [9.024, 5.319, 20.676], [0.274, 8.081, 22.435], [5.522, 2.795, 20.477], [7.27, 2.833, 22.432], [7.273, 8.084, 22.438], [3.775, 0.394, 22.487], [8.849, 9.224, 16.83], [3.76, 9.184, 18.866], [0.254, 9.384, 18.807], [3.774, 4.206, 20.962], [0.274, 9.456, 20.964], [3.843, 1.413, 18.746], [9.671, 1.465, 17.244], [0.275, 2.833, 22.431], [7.273, 0.394, 22.491], [2.024, 2.796, 20.477], [7.14, 4.03, 18.751], [0.369, 3.617, 18.848], [3.775, 5.644, 22.489], [3.744, 3.998, 18.747], [9.023, 8.046, 20.48], [5.526, 0.07, 20.672], [3.724, -0.039, 17.35], [5.314, 4.434, 11.16], [5.523, 5.32, 20.673], [3.575, 0.113, 12.813], [7.274, 9.456, 20.966], [3.606, 4.818, 14.858], [2.026, 6.791, 22.06], [5.501, 2.561, 18.358], [0.972, 3.987, 14.358], [7.112, -0.044, 17.103], [9.023, 0.069, 20.677], [5.994, 0.931, 12.728], [5.525, 1.541, 22.06], [8.983, 4.374, 16.864], [9.024, 1.542, 22.062], [5.523, 6.791, 22.062], [7.272, 5.645, 22.486], [7.226, 9.186, 18.857], [9.061, 7.9, 18.405], [2.179, 6.508, 16.575], [0.275, 0.394, 22.487], [2.025, 1.543, 22.06], [9.898, 6.118, 12.328], [2.154, 9.049, 16.833], [5.59, 7.723, 18.29], [7.272, 4.207, 20.962], [7.289, 4.294, 14.932], [0.275, 4.207, 20.961], [0.335, 9.73, 15.165], [3.812, 6.657, 18.541], [3.101, 2.266, 14.321], [0.274, -0.109, 17.035], [2.027, 5.321, 20.67], [1.286, 7.832, 15.264], [3.77, 8.085, 22.432], [9.023, 2.795, 20.478], [3.779, 5.265, 16.866], [9.886, 7.178, 14.937], [9.492, 4.992, 14.323], [1.182, 7.846, 11.689], [2.391, 3.579, 16.571], [0.209, 6.858, 18.33], [1.918, 1.041, 17.252], [5.463, 9.185, 16.917], [5.436, 3.754, 16.743], [8.85, 9.247, 14.307], [6.124, 2.26, 14.603]]}, "notes_on_the_results": {"known_limit": "Where our DFT code holds a lanthanide's 4f shell in the core, it uses pslibrary's PAW files with an added f projector. That projector was set by agreement with VASP, so a repeat in VASP isn't wholly independent. "}, "run_times": ["melt and quench of 2 cells with the learned potential PET-MAD, 64 runs (154 atoms): 2,827 to 5,290 s each on 4 vCPUs (AMD EPYC).", "r²SCAN relaxation in our DFT code, 128 runs (154 atoms): 116 to 854 s each on 16 vCPUs (AMD EPYC, Intel Xeon).", "HSE06 single point in our DFT code, 4 runs (154 atoms): 492 to 603 s each on 16 vCPUs (AMD EPYC)."]}